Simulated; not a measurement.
{"formula": "Ca2SnO4", "space_group": "Cmce", "property": "effective masses", "method": {"name": "r²SCAN without spin–orbit coupling or phonons, as the bare bands' conductivity masses, averaged over each edge's carriers at 300 K", "program": "The DFT code and BoltzTraP2 26.3.1", "known_error": "We have no test on bands as narrow as its holes', whose masses depend strongly on the functional, and whose real carriers often hop as small polarons, while in our tests the electrons' masses of 12 semiconductors were 8% off HSE06's."}, "notes": ["A carrier's mass is the harmonic mean over directions.", "The distance to the next band is the least at one k-point, among the states within 0.1 eV of the edge.", "Coordinates of k are in the reciprocal axes of the conventional cell.", "The remaining notes are on the crystal's structure and ground state.", "The gap in r²SCAN is typically 20 to 30% too narrow, by our tests."], "values": {"electron_mass_mₑ": 0.44, "electron_masses_by_direction_mₑ": {"along a": 0.38, "along c": 0.42, "along b": 0.55}, "electron_density_of_states_mass_mₑ": 0.44, "effective_density_of_conduction_states_at_300_K_per_cm3": 7.3e+18, "conduction_bottom_at": "Γ", "distance_to_the_next_conduction_band_eV": 2.13, "hole_mass_mₑ": 3.9, "hole_masses_by_direction_mₑ": {"along a": 2.5, "along c": 3.7, "along b": 9.9}, "hole_density_of_states_mass_mₑ": 12, "effective_density_of_valence_states_at_300_K_per_cm3": 1e+21, "valence_top_at": "zone-boundary point k = (0, 1, 0)", "distance_to_the_next_valence_band_eV": 0.0}, "structure": {"cell": {"a": 5.608, "b": 11.781, "c": 5.741}, "sites": [["Ca", "8f", 0, 0.1518, 0.4886], ["Sn", "4a", 0, 0, 0], ["O", "8e", 0.25, 0.4616, 0.25], ["O", "8f", 0, 0.1674, 0.0916]], "relaxed_in": "r²SCAN", "starting_structure": "a guess, made by putting other elements into another crystal's structure, and relaxing or resizing it with learned potentials"}, "ground_state": {"method": "r²SCAN", "program": "dft", "energy_above_hull_meV_per_atom": 79, "magnetic_order": "none"}, "notes_on_the_results": {"notes": ["The valence band comes within 0.02 eV of its top at Γ too.", "The remaining notes are on the crystal's structure and ground state.", "The crystal lies 79 meV per atom above another structure of this formula, a measured one (COD 1529022) in space group Pbam."]}, "run_times": {"this_property": ["r²SCAN single point with band energies, 2 runs (14 atoms, 48 k-points): 9 s (bands at 35 k-points) and 13 s (bands at 60 k-points) on 4 vCPUs (AMD EPYC).", "r²SCAN single point with band energies, 4 runs (14 atoms, 48 k-points): from 12 s (bands at 282 k-points) to 19 s (bands at 320 k-points) on 16 vCPUs (AMD EPYC), summing to 58 s.", "BoltzTraP2, band interpolation and Boltzmann transport (14 atoms, 8 bands, 594 irreducible k-points): 23 s on 4 vCPUs (AMD EPYC).", "Together these used 18 vCPU-minutes."]}}